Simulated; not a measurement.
{"step": "HfHF* → HfH* + F*", "face": "HfN(100)", "about": "Part of a network of reactions for the thermal atomic layer deposition of HfN on itself. The slab was cut from the crystal at rev-vdW-DF2's lattice (a = 4.529 Å), and is 6.9 Å thick, with its lowest 50% of atoms held and Hf and N outermost. In rev-vdW-DF2 it had the lowest surface energy of 6 endings with the film's own formula, of 6 low-index faces that aren't polar, each in its smallest cell. In rev-vdW-DF2's tests of this slab with Cl, CO and an adatom, a finer k-mesh than the energies' moved an energy of adsorption by up to 0.02 eV (1.1%), a wider cell (where the site was the same) by 0.01 eV (0.6%), and more held layers by 0.07 eV (3.0%), where the percentages are of those energies' mean size. Its low work function can bring the program's warning of density in the vacuum, but 7.5 Å more vacuum moved the energies of NH₃, NH₂ and Br by at most 0.001 eV (0.1% of their binding). Vibrations are taken on a rigid slab, so by the reduced mass the stretch of a bond to one of its N, other than H's, can be a quarter or more too low.", "method": "Plane-wave PAW DFT in our DFT code. rev-vdW-DF2 made the structures and vibrations, from starts that learned potentials proposed, and r²SCAN+rVV10, optB88-vdW and RPBE are single points on those structures. optB88-vdW is close kin to rev-vdW-DF2, so their agreement shows little, and RPBE has no dispersion, so it binds large fragments too weakly. A star marks what is adsorbed. Each fragment is alone in its cell on a clean face, where a film that grows is crowded and rough. Energies are electronic, with no zero-point energy unless they say so. The slab is Hf40N40, with its lowest 40 atoms held, in a cell of 1.03 nm² by 22.5 Å, with a dipole correction. Its k-mesh is 2×2 shifted for structures and 3×3 for energies, which are extrapolated from a Gaussian smearing of 0.2 eV. Each energy had a search for lower electronic states. rev-vdW-DF2's also tested for a magnet, and the other methods have spin only where it found one. Wavenumbers are with the slab held still, so by the reduced mass the stretch of a bond to one of its atoms is too low, by up to about half where that atom is much the lighter. Reactants and products are each at their lowest found, and apart, from runs that aren't among those timed here. Atoms count as bonded within 1.22 times the sum of their covalent radii plus 0.1 Å, and hollows of different stacking aren't told apart.", "search": "The learned potential PET-MAD began 18 scans and 40 guesses with the bonds half made, and refined the lowest, which it also tried at 24 other places. Another learned potential climbed from 32 copies of the lowest tops. DFT tried 1 of the lowest paths, and a lower one may exist. Moves between sites and conformers are taken to be faster than the step. One calculator jumped between all these structures, which is the likely cause of any warning on its trajectory's energy.", "known_errors": ["Against 15 barriers of small molecules on Ru, Rh, Ir and NiAl, derived from measurements (three are those of functionals that match molecular beams, one of them RPBE), the mean absolute error was 0.41 eV (46% of the mean size) in rev-vdW-DF2, 0.50 (55%) in r²SCAN+rVV10, 0.35 (39%) in optB88-vdW and 0.16 (18%) in RPBE. On average rev-vdW-DF2 put the 7 from the gas 0.56 eV (77%) too low, the 5 splittings on the surface 0.29 eV (31%) too low and the 3 recombinations 0.28 eV (22%) too high. In rev-vdW-DF2, 29 differences between them of over 0.2 eV (0.87 on average) were 58% off, and 86% had the right sign. So rev-vdW-DF2 missed our pass mark (0.2 eV and 25%, with differences under 50% off and 85% right in sign). RPBE met it. Trends between faces are barely tested. No measured case had a halogen, a precursor or a large ligand, or was on Mo or a silicide.", "In all 26 whole reactions that were checked against tabulated enthalpies (of metal halides, carbonyls and RuO₄), all four methods put the way from the gaseous precursor to the film too far uphill, by a mean 1.6 to 1.9 eV a molecule (47% to 57% of the mean size). Their spread doesn't show this error, and how it's shared among the steps is unknown.", "A random 162 steps were searched again on PET-MAD alone, about three times as hard and from another seed. In rev-vdW-DF2 its top was over 0.1 eV lower (about 14% of a typical barrier) in 24, and that much higher in 11. Only 10 of the lower ones were converged saddles that lead to the products, and those were at most 0.5 eV lower.", "As a test of the program alone, VASP made r²SCAN+rVV10 single points on the same structures for 1099 steps of smaller fragments without spin. Its barriers differed from our DFT code's by a mean 0.004 eV (0.6% of their mean size), and by at most 0.03."], "outcome": "The top is a saddle that was converged on DFT's forces, with a negative curvature along its mode. DFT relaxations from its two sides gave the structures before and after it. Those could stop at 0.05 eV/Å, so either may be a shelf and no true minimum.", "top_above_the_reactants_eV": {"rev-vdW-DF2": 1.55, "r²SCAN+rVV10": 1.58, "optB88-vdW": 1.5, "RPBE": 1.51, "range": "0.08 eV, 5% of their mean size (0.08 eV without RPBE)"}, "reaction_energy_eV": {"rev-vdW-DF2": 0.88, "r²SCAN+rVV10": 0.76, "optB88-vdW": 0.82, "RPBE": 0.69, "range": "0.19 eV, 24% of their mean size (0.12 eV without RPBE)", "signs": "agree"}, "rates": {"about": "By transition-state theory, at kT/h over the highest in free energy of the top and the two sides, with no tunnelling, diffusion or count of equivalent paths. Where two fragments meet, a constant is per site, and is to be multiplied by both coverages. The adsorbate's atoms vibrate harmonically on a rigid slab, with imaginary modes and those under 50 cm⁻¹ raised to that, which understates the entropy of what is loosely bound.", "°C": [200, 300, 400], "forward": {"rev-vdW-DF2_zero_point_change_to_the_top_eV": -0.01, "rev-vdW-DF2_prefactor_over_the_top_at_300_°C_per_s": "5.2e+12", "log10_rate_constant_per_s": {"rev-vdW-DF2": [-3.7, -0.8, 1.2], "r²SCAN+rVV10": [-4.0, -1.1, 1.0], "optB88-vdW": [-3.2, -0.4, 1.6], "RPBE": [-3.3, -0.5, 1.5], "range": [0.8, 0.7, 0.6], "range_without_RPBE": [0.8, 0.7, 0.6]}}, "backward": {"rev-vdW-DF2_zero_point_change_to_the_top_eV": 0.0, "rev-vdW-DF2_prefactor_over_the_top_at_300_°C_per_s": "2.3e+12", "log10_rate_constant_per_s": {"rev-vdW-DF2": [5.3, 6.5, 7.4], "r²SCAN+rVV10": [3.6, 5.1, 6.2], "optB88-vdW": [5.2, 6.4, 7.3], "RPBE": [3.6, 5.1, 6.2], "range": [1.7, 1.4, 1.2], "range_without_RPBE": [1.7, 1.4, 1.2]}}}, "in_rev-vdW-DF2": {"apart": {"HfHF*": "Hf to 4 Hf and 1 N; F to 1 Hf; H to 1 Hf", "HfH*": "Hf to 4 Hf and 1 N; H to 1 Hf", "F*": "F to 1 Hf"}, "along_the_path": {"before": {"eV_against_the_top_on_the_structures_mesh": -1.53, "parting_Hf1–F2_Å": 2.06, "bonded": "Hf to 4 Hf and 1 N; F to 1 Hf; H to 1 Hf"}, "top": {"eV_against_the_top_on_the_structures_mesh": 0.0, "parting_Hf1–F2_Å": 3.45, "bonded": "Hf to 4 Hf and 1 N; F to 2 Hf; H to 1 Hf"}, "after": {"eV_against_the_top_on_the_structures_mesh": -0.61, "parting_Hf1–F2_Å": 5.02, "bonded": "Hf to 4 Hf and 1 N; F to 1 Hf; H to 1 Hf"}}, "at_the_top": {"bonds_to_the_slab_Å": {"Hf1–N(s)": [2.1], "Hf1–Hf(s)": [3.04, 3.05, 3.09, 3.13], "F2–Hf(s)": [2.19, 2.46], "H3–Hf(s)": [2.01]}, "own_bonds_Å": {"Hf1–H3": 1.93}, "bader_charge_e": -0.78, "bader_charges_e": {"Hf1": 0.64, "F2": -0.81, "H3": -0.61}, "work_function_eV": {"clean": 2.87, "with_it": 3.05}, "d_band_centre_of_the_bonded_atoms_when_clean_eV": 1.44, "largest_move_of_a_slab_atom_Å": 0.22, "wavenumbers_cm-1": "111i 68 78 148 227 337 523 1079 1398", "structure_Å": "Hf1 0.00 0.00 2.04; F2 3.38 -0.65 1.76; H3 -1.77 0.78 1.94; Hf(s) 1.01 1.98 -0.04; Hf(s) 2.06 -1.08 0.07; Hf(s) -2.10 0.94 -0.03; Hf(s) -1.01 -2.14 -0.01; N(s) -0.03 -0.07 -0.06; Hf(s) 4.96 -0.11 -0.04"}}, "run_times": ["a search for a fragment's poses with the learned potential PET-MAD (83 atoms): 172 s on 16 vCPUs (Intel Xeon).", "a search for a step's saddles with the learned potential PET-MAD (83 atoms): 676 s on 16 vCPUs (Intel Xeon).", "rev-vdW-DF2 search for a saddle and its ends in our DFT code, with the learned potential PET-MAD choosing the steps (83 atoms): 892 s on 16 vCPUs (Intel Xeon).", "rev-vdW-DF2 relaxation of a slab in our DFT code (80 atoms): 41 s on 16 vCPUs (AMD EPYC).", "rev-vdW-DF2 single point on a slab in our DFT code, with a search for lower electronic states, 3 runs (80 to 83 atoms): 29 to 457 s each on 16 vCPUs (AMD EPYC).", "r²SCAN+rVV10 single point on a slab in our DFT code, with a search for lower electronic states, 2 runs (80 to 83 atoms): 173 to 399 s each on 16 vCPUs (AMD EPYC, Intel Xeon).", "optB88-vdW single point on a slab in our DFT code, with a search for lower electronic states, 2 runs (80 to 83 atoms): 84 to 164 s each on 16 vCPUs (AMD EPYC, Intel Xeon).", "RPBE single point on a slab in our DFT code, with a search for lower electronic states, 2 runs (80 to 83 atoms): 51 to 78 s each on 16 vCPUs (AMD EPYC).", "searches for saddles and their ends with a learned potential, and not DFT (83 atoms): 13 s on one shared H100.", "rev-vdW-DF2 force constants of an adsorbate by finite differences in our DFT code (83 atoms): 237 s on 16 vCPUs (AMD EPYC)."]}